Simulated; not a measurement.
{"formula": "CoCl2", "space_group": "R-3m", "property": "the electronic and static permittivities, Born charges and optical vibrations at Γ", "method": {"name": "the dielectric response, starting from the crystal as relaxed in r²SCAN+rVV10", "program": "our DFT code", "run_in": "r²SCAN+rVV10, with HSE06's ε∞", "as_run": ["Our DFT code calculated the vibrations at Γ and the Born charges in r²SCAN+rVV10, from the forces and the Berry phases with atoms moved, for the relaxed crystal, in its magnetic order. Perturbation theory here doesn't take that functional with spin, so the electronic permittivity is HSE06's, on the same structure. In our tests HSE06's electronic permittivity was 5% below the measured one in MnO, and 7 to 25% below PBEsol+U's in four oxides."], "by_quantity": ["birefringence: HSE06, on the structure from r²SCAN+rVV10, of the electrons alone, at long wavelengths; in size", "electronic permittivity: HSE06, on the structure from r²SCAN+rVV10", "refractive index: HSE06, on the structure from r²SCAN+rVV10, of the electrons alone, at long wavelengths"], "in_general": "Perturbation theory gives the electronic permittivity and, except in most magnets, the Born charges. Where it can't take the ground state's functional, another stands in. Harmonic vibrations give the ions' part. Against measurements, r²SCAN's electronic permittivity was typically 5% off (HSE06's 2%), at worst 31% high or 66% low, and the top frequency 3%. Across 120 crystals, r²SCAN's static permittivity was typically 4% off below 20, and 21% above. Our DFT code gives the electrons' response and force constants. A repeat uses VASP. Our own scripts take slopes where runs give only forces or Berry phases, impose symmetry and sum rules, find the modes, and apply Gonze and Lee's formulas."}, "notes": ["Our DFT code calculated the vibrations at Γ and the Born charges in r²SCAN+rVV10, from the forces and the Berry phases with atoms moved, for the relaxed crystal, in its magnetic order. Perturbation theory here doesn't take that functional with spin, so the electronic permittivity is HSE06's, on the same structure. In our tests HSE06's electronic permittivity was 5% below the measured one in MnO, and 7 to 25% below PBEsol+U's in four oxides."], "structure": {"cell": {"a": 3.525, "c": 17.125}, "sites": [["Co", "3a", 0, 0, 0], ["Cl", "6c", 0, 0, 0.256]], "relaxed_in": "r²SCAN+rVV10", "starting_structure": "a measured one from the Crystallography Open Database"}, "values": {"electronic_permittivity": "3.44 (in HSE06, on the structure from r²SCAN+rVV10)", "static_permittivity": 5.4, "refractive_index": "1.856 (in HSE06, on the structure from r²SCAN+rVV10)", "birefringence": "0.196 (in HSE06, on the structure from r²SCAN+rVV10)", "lowest_optical_vibration_at_Γ_in_cm⁻¹": "166 (in r²SCAN+rVV10)", "highest_vibration_at_Γ_without_the_longitudinal_shift_in_cm⁻¹": "259 (in r²SCAN+rVV10)", "highest_vibration_at_Γ_with_the_longitudinal_shift_in_cm⁻¹": 292}, "notes_on_the_results": {"notes": ["Electronic permittivity ε∞, with the ions held: 3.68 in the plane of a and b and 2.97 along c, with a mean of 3.44. Well below the gap and above the vibrations, the mean gives a refractive index of 1.856, and the birefringence is 0.196, with the lower index for a field along c.", "Born charges in e, as means over directions: Co +1.94 (principal values +1.26, +2.28 and +2.28), Cl −0.97 (principal values −1.14, −1.14 and −0.63).", "Static permittivity, with the ions free and the cell held: 6.27 in the plane of a and b and 3.64 along c, with a mean of 5.40. Of the 1.95 that the ions add to the mean, 1.73 comes from the vibration at 223 cm⁻¹ (kinetic energy 55% Co and 45% Cl) and 0.22 from that at 243 cm⁻¹ (55% Co and 45% Cl). The polar vibrations' mean frequency, weighted by what each adds and taken over inverse squares, is 225 cm⁻¹.", "Optical vibrations at Γ, without the longitudinal shift, in cm⁻¹: 166 (×2), 223* (×2), 243*, 259. Those marked * are infrared-active. The lowest one's kinetic energy is 100% Cl, and the highest one's 100% Cl. With the field that a long polar wave brings, the highest frequency in any direction is 292 cm⁻¹, and that vibration's kinetic energy is 55% Co and 45% Cl.", "For comparison, the crystal was relaxed again and calculated wholly in PBEsol, with a U of 3.32 eV on Co, without dispersion forces. Its volume there is 8.0% larger. That gives a mean electronic permittivity of 3.62 and a static one of 5.38, with the lowest vibration at 163 cm⁻¹."]}, "run_times": {"this_calculation": ["Our DFT code, r²SCAN+rVV10 finite-difference Γ-point phonons with their ground state (6 atoms, 128 k-points, spin-polarised): 1.8 min on 16 vCPUs (AMD EPYC).", "Our DFT code, r²SCAN+rVV10 single point with Berry-phase polarisation (6 atoms, 8×8×8 k-mesh, spin-polarised): 2.2 min on 4 vCPUs (Intel Xeon).", "Our DFT code, r²SCAN+rVV10 single point with Berry-phase polarisation, 3 runs (6 atoms, 8×8×8 k-mesh, spin-polarised): 36 s to 1.7 min each on 16 vCPUs (AMD EPYC), summing to 3.0 min.", "Our DFT code, HSE06 single point (6 atoms, 49 k-points, spin-polarised): 99 s on 16 vCPUs (AMD EPYC).", "Our DFT code, HSE06 DFPT permittivity and Born charges with their ground state (6 atoms, 49 k-points, 64-point k-mesh for the field's response in a reduced basis, 280-point k-mesh for the sum of the electric susceptibility, 4×4×4 k-mesh for the exact exchange in that response, spin-polarised): 22 min on 32 vCPUs (AMD EPYC).", "Our DFT code, PBEsol+U single point, 4 runs (6 atoms, spin-polarised): from 2 s (49 k-points, light settings) to 4 s (100 k-points) on 4 vCPUs (Intel Xeon), summing to 12 s.", "Our DFT code, PBEsol+U search for the lowest filling of the orbitals, 2 runs (6 atoms, 16 k-points, spin-polarised, light settings): 1 to 4 s each on 4 vCPUs (Intel Xeon).", "Our DFT code, PBEsol+U relaxation, 3 runs (6 atoms, spin-polarised): from 8 s (100 k-points, 2 steps) to 31 s (100 k-points, 12 steps) on 4 vCPUs (Intel Xeon), summing to 53 s.", "Our DFT code, PBEsol+U single point with band energies, 2 runs (6 atoms, 289 k-points, spin-polarised): 9 s (bands at 21 k-points) and 12 s (bands at 60 k-points) on 4 vCPUs (Intel Xeon).", "Our DFT code, PBEsol+U DFPT Γ-point phonons, permittivity and Born charges with their ground state (6 atoms, 128 k-points, 128-point k-mesh for the field's response in a reduced basis, 576-point k-mesh for the sum of the electric susceptibility, spin-polarised): 81 s on 16 vCPUs (Intel Xeon).", "Together these used 14 vCPU-hours."]}}